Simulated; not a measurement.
{"formula": "Ra3SeS2", "space_group": "P-3m1", "property": "spin–orbit splittings at the band edges", "method": {"name": "r²SCAN with spin–orbit coupling", "program": "dft", "known_error": "In our tests on 11 semiconductors with no atom heavier than tellurium, r²SCAN's split-off energies were typically 5% under the measured ones (in Carrier and Wei, arXiv:cond-mat/0403409), while its gaps are usually too narrow, and its spin splittings have had only one test against measurement (Sakano et al., arXiv:1205.3005)."}, "notes": ["The bands, and so the gap, were made self-consistent with spin–orbit coupling, with no atom moved.", "The crystal has an inversion, which with time reversal keeps every level twofold, so no band's spins are split.", "The remaining notes are on the crystal's structure and ground state.", "Nearly all the compounds of Ra from which the hull is built are copies of like elements' compounds, so a missing competing phase is likelier than usual.", "The gap in r²SCAN+rVV10 is typically 20 to 30% too narrow, by our tests.", "With spin–orbit coupling a gap in r²SCAN+rVV10 is usually too narrow, so it needn't be nearer the real one than the gap without."], "values": {"r²SCAN_gap_without_the_coupling_eV": 2.65, "r²SCAN_gap_with_the_coupling_eV": 2.49, "valence_top_at": "M", "conduction_bottom_at": "M", "valence_split_off_energy_eV": 0.36, "valence_spin_splitting_meV": 0, "valence_spin_splitting_coefficient_α_eV_Å": 0, "conduction_spin_splitting_meV": 0, "conduction_spin_splitting_coefficient_α_eV_Å": 0}, "structure": {"cell": {"a": 4.707, "c": 11.534}, "sites": [["Ra", "1a", 0, 0, 0], ["Ra", "2d", "1/3", "2/3", 0.326], ["Se", "1b", 0, 0, 0.5], ["S", "2d", "1/3", "2/3", 0.837]], "relaxed_in": "r²SCAN+rVV10", "starting_structure": "a guess, made by putting other elements into another crystal's structure, with its cell estimated from like compounds, by learned potentials and a fit to DFT's volumes"}, "ground_state": {"method": "r²SCAN+rVV10", "program": "dft", "energy_above_hull_meV_per_atom": 3, "magnetic_order": "none"}, "notes_on_the_results": {"notes": ["Without the coupling, the valence edge at Γ has three levels within 56 meV. With it, the second pair of levels there lies 47 meV lower than the first, and the third 392 meV lower. That fits one threefold level which the crystal field has split, with a split-off energy of 365 meV, though the levels' orbitals weren't examined.", "Without the coupling, the conduction edge isn't a threefold level that lies clear of the other bands, so it gets no split-off energy."]}, "run_times": {"this_property": ["r²SCAN single point, 2 runs (6 atoms): 7 s (50 k-points) and 16 s (243 k-points) on 4 vCPUs (Intel Xeon).", "r²SCAN single point with band energies, 2 runs (6 atoms, 50 k-points): 14 s (bands at 21 k-points) and 23 s (bands at 52 k-points) on 4 vCPUs (Intel Xeon).", "r²SCAN+SOC single point with band energies (6 atoms, 50 k-points, with a search for the band edges over many further k-points): 1.9 min on 16 vCPUs (Intel Xeon).", "Together these used 34 vCPU-minutes."]}}